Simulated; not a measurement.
{"formula": "CaFeAl9", "space_group": "P6_3/mmc", "property": "Mössbauer parameters", "of": {"nucleus": "57Fe"}, "method": {"name": "r²SCAN", "program": "dft", "known_error": "In our tests its isomer shifts missed 37 measured ones by 0.07 mm/s on average, and its splittings were typically a quarter off, but far more in FeSi, FeP and FeSe and where d orbitals are nearly degenerate."}, "notes": ["The parameters are for atoms at rest. Velocities are for the γ ray of 14.41 keV. The splitting has the sign of eQVzz, for the excited level's tabulated quadrupole moment Q of +160 mb (Stone, IAEA, INDC(NDS)-0833, 2021).", "The isomer shift is against α-iron, at room temperature, from the density at the nucleus by a straight line that is fitted to the measured shifts of 37 sites.", "The remaining notes are on the crystal's structure and ground state.", "r²SCAN puts the magnetic metals Cr, Fe and Co too low in energy beside many of their compounds, so one that has been made can seem unstable, most of all where that element is among its competing phases."], "values": {"sites": {"Fe": {"isomer_shift_mm_per_s": 0.01, "quadrupole_splitting_mm_per_s": -0.21, "Vzz_1e21_V_per_m2": -1.28, "asymmetry": 0, "Vzz_axis": "along c"}}}, "structure": {"cell": {"a": 7.414, "c": 8.078}, "sites": [["Ca", "2b", 0, 0, 0.25], ["Fe", "2c", "1/3", "2/3", 0.25], ["Al", "6h", 0.5233, 0.0466, 0.25], ["Al", "12k", 0.2096, 0.4192, 0.0217]], "relaxed_in": "r²SCAN", "starting_structure": "a guess, made by putting other elements into another crystal's structure, and relaxing or resizing it with learned potentials"}, "ground_state": {"method": "r²SCAN", "program": "dft", "energy_above_hull_meV_per_atom": 15, "magnetic_order": "none"}, "notes_on_the_results": {"notes": ["At Fe, a coarser mesh of k-points changes the quadrupole splitting by 0.02 mm/s.", "By Löwdin's projections, Fe's d orbitals hold 7.28 electrons, and dxy + dx²−y² − (dxz + dyz)/2 − dz² is −0.03, with z along the axis of Vzz. These counts move charge from anions to cations, so they compare only between sites with like neighbours, and to about 0.03 electron. A positive imbalance makes Vzz more positive, but uneven p orbitals, which aren't counted, often outweigh it."]}, "run_times": {"this_property": ["r²SCAN single point with electric field gradients, 2 runs (22 atoms): 9 s (294 k-points) and 11 s (648 k-points) on 16 vCPUs (AMD EPYC).", "r²SCAN single point (22 atoms, 294 k-points): 10 s on 16 vCPUs (AMD EPYC).", "Together these used 8.0 vCPU-minutes."]}}